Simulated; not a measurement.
{"formula": "IrAsS", "space_group": "Pca2_1", "property": "relaxed structure and formation energy", "method": {"name": "r²SCAN", "program": "our DFT code", "known_error": "On compounds other than oxides and halides in our tests, it missed measured formation enthalpies by 0.06 eV per atom and volumes by 1.6% on average. Its competing phases and elements may have used any of our builds. Put on one zero, their energies agreed within 0.13 meV per atom in nine of ten, but about one magnetic run in fifty ended in another state."}, "notes": ["A learned potential took the relaxation's first steps, and DFT finished it. No distortion of lower symmetry was looked for, except any that an order of spins or orbitals brings, so the crystal may be unstable against one.", "The values with spin–orbit coupling rest on a further run, with no atom moved. All the others leave it out. In our tests on six compounds, our DFT code and VASP differed by 0.01 eV per atom on average in the coupling's effect on the formation energy.", "The hull is built from a list of measured and predicted phases of these elements, in the same method. Most of those were relaxed by a learned potential and then loosely by DFT, which in a few left the potential's cell as it was.", "In our tests the cohesive energies of 22 transition metals missed by 0.4 eV per atom on average, and a compound carries its elements' errors in proportion.", "The formation energy is relative to fcc Ir, black As (not its usual form) and orthorhombic S₈.", "The gap in r²SCAN is typically 20 to 30% too narrow, by our tests."], "values": {"formation_energy_eV_per_atom": -0.704, "energy_above_hull_meV_per_atom": 0, "cohesive_energy_eV_per_atom": 5.02, "band_gap_eV": 1.67, "gap_is_direct": false, "least_direct_gap_eV": 2.41, "density_g_per_cm3": 10.13, "volume_Å3_per_atom": 16.35, "magnetic_order": "none", "formation_energy_with_spin_orbit_eV_per_atom": -0.694, "band_gap_with_spin_orbit_eV": 1.63, "least_direct_gap_with_spin_orbit_eV": 2.22, "dimensions_of_bonding": 3, "is_polar": true, "nearest_neighbours_Å": {"As–S": 2.31, "Ir–S": 2.41}, "neighbours": {"Ir": "3 S (1 at 2.41, 1 at 2.42 and 1 at 2.43 Å) and 3 As (2 at 2.44 and 1 at 2.45 Å) [IrS₃As₃ octahedron, angles 85 to 95°]", "As": "1 S at 2.31 Å and 3 Ir (2 at 2.44 and 1 at 2.45 Å)", "S": "1 As at 2.31 Å and 3 Ir (1 at 2.41, 1 at 2.42 and 1 at 2.43 Å)"}, "lowest_mixture_of_other_formulas": [{"formula": "IrAs2", "space_group": "P2_1/c", "share_of_atoms": 0.5, "formation_energy_eV_per_atom": -0.555, "structure_is_from": "the Materials Project"}, {"formula": "IrS2", "space_group": "Pnma", "share_of_atoms": 0.5, "formation_energy_eV_per_atom": -0.52, "structure_is_from": "the Materials Project"}], "energy_above_that_mixture_meV_per_atom": -166}, "measured": ["Measured on IrAsS (pyrite type, Pa-3): density 10.23 g/cm³ (298 K, X-ray density)."], "structure": {"cell": {"a": 5.811, "b": 5.815, "c": 5.807}, "sites": [["Ir", "4a", 0.0015, 0.2459, 0], ["As", "4a", 0.1167, 0.6336, 0.1162], ["S", "4a", 0.1129, 0.1355, 0.3871]], "relaxed_in": "r²SCAN", "before_relaxation": {"source": "a calculated one from the Open Quantum Materials Database", "space_group": "Pca2_1", "cell": {"a": 5.844, "b": 5.848, "c": 5.84}, "sites": [["Ir", "4a", 0.0028, 0.2446, 0], ["As", "4a", 0.1175, 0.6332, 0.1165], ["S", "4a", 0.1131, 0.135, 0.3861]]}}, "notes_on_the_results": {"notes": ["Through its 3 S, Ir shares corners with 6 Ir (Ir–S–Ir 115°). That count leaves out As.", "Another structure of this formula, one from the Materials Project in space group P2_13, lies 6 meV per atom above the crystal.", "The relaxed crystal is itself among the listed phases, one built by analogy with a form of IrSbS.", "No moments survive from a start with parallel spins.", "The band gap is indirect, from a point near k = (0.4, 0.4, 0) to Γ. The least direct gap lies at a point near k = (0.22, 0, 0.06). Here k is in the reciprocal axes of the conventional cell."]}, "run_times": {"relaxation_and_ground_state": ["Our DFT code, r²SCAN single point, 3 runs (12 atoms): from 10 s (36 k-points) to 28 s (200 k-points) on 4 vCPUs (AMD EPYC), summing to 64 s.", "Our DFT code, r²SCAN relaxation (12 atoms, 54 k-points, 6 steps): 21 s on 4 vCPUs (AMD EPYC).", "Our DFT code, r²SCAN single point with band energies, 3 runs (12 atoms, 54 k-points): from 19 s (bands at 25 k-points) to 33 s (bands at 84 k-points) on 4 vCPUs (AMD EPYC), summing to 79 s.", "Our DFT code, r²SCAN+SOC single point with band energies (12 atoms, 36 k-points, bands at 16 k-points): 17 s on 16 vCPUs (AMD EPYC).", "Together these used 15 vCPU-minutes."]}}